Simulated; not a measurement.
{"formula": "Li2SrPuCl8", "space_group": "P2/m", "property": "effective masses", "method": {"name": "r²SCAN+rVV10 without spin–orbit coupling or phonons, as the bare bands' conductivity masses, averaged over each edge's carriers at 300 K", "program": "The DFT code and BoltzTraP2 26.3.1"}, "notes": ["A carrier's mass is the harmonic mean over directions.", "The distance to the next band is the least at one k-point, among the states within 0.1 eV of the edge.", "A density-of-states mass is that of one band with both spins which would hold as many carriers.", "The moments are held in their order, which a real crystal may have lost at 300 K. Another order, even of nearly the same energy, can halve or double a heavy mass.", "Values are capped at 50 mₑ. A heavier mass is only rough, and the interpolation's noise can make it far too light.", "In reality an actinide's 5f bands are much changed by spin–orbit coupling and by correlation, which are left out, so the figures for any edge that is made of them are only a rough guide.", "Coordinates of k are in the reciprocal axes of the conventional cell.", "The remaining notes are on the crystal's structure and ground state.", "A partly filled 5f shell has several states in r²SCAN, and a calculation can end in one that is up to 0.1 eV per atom above the lowest, with another gap and another ranking of the magnetic orders.", "r²SCAN puts the filled 5f levels of plutonium too high and the empty ones too low, so the real gap may be much wider than r²SCAN's, as it was by 1.5 to 2 eV in our tests of three dioxides.", "r²SCAN+rVV10 can choose the wrong magnetic order, or give one to a crystal that really has none."], "caution": "Some of these results are doubtful; see the notes after them.", "structure": {"cell": {"a": 6.028, "b": 8.603, "c": 6.11, "beta": 94.04}, "sites": [["Li", "2i", 0, 0.1963, 0], ["Sr", "1g", 0.5, 0, 0.5], ["Pu", "1h", 0.5, 0.5, 0.5], ["Cl", "2m", 0.2116, 0, 0.84], ["Cl", "2n", 0.2422, 0.5, 0.8124], ["Cl", "4o", 0.2604, 0.2709, 0.3177]], "relaxed_in": "r²SCAN+rVV10", "starting_structure": "a calculated one from the Alexandria database"}, "values": {"electron_mass_mₑ": 8.9, "electron_masses_by_direction_mₑ": {"along [10−1]": 3.1, "along [101]": "over 50", "along b": "over 50"}, "electron_density_of_states_mass_mₑ": 8.6, "effective_density_of_conduction_states_at_300_K_per_cm3": 6.4e+20, "conduction_bottom_at": "zone-boundary point k = (0.5, 0.5, 0)", "distance_to_the_next_conduction_band_of_its_spin_eV": 0.0, "distance_to_the_conduction_bottom_of_the_other_spin_eV": 1.19, "hole_mass_mₑ": 4.5, "hole_masses_by_direction_mₑ": {"at 15° from [10−1]": 1.8, "at 16° from [101]": 12, "along b": "over 50"}, "hole_density_of_states_mass_mₑ": 3.9, "effective_density_of_valence_states_at_300_K_per_cm3": 2e+20, "valence_top_at": "Γ", "distance_to_the_next_valence_band_of_its_spin_eV": 0.18, "distance_to_the_valence_top_of_the_other_spin_eV": 0.3}, "ground_state": {"method": "r²SCAN+rVV10", "program": "dft", "energy_above_hull_meV_per_atom": 72, "magnetic_order": "ferromagnetic", "kind_of_order_is_decided_in_this_method": false}, "notes_on_the_results": {"notes": ["Electrons, whose edge lies at the zone-boundary point k = (0.5, 0.5, 0): 3.08 mₑ along [10−1], 100 along [101] and 440 along b, with a harmonic mean of 8.91. Their density-of-states mass, that of one band with both spins which would hold as many carriers as all their valleys do, is 8.63 mₑ. At the edge's own wavevector, the next band of its spin lies 0.14 eV higher. Among the states within 0.1 eV of the edge, that vertical distance falls to zero. The other spin's edge lies about 1.19 eV higher.", "Holes, whose edge lies at Γ: 1.75 mₑ at 15° from [10−1], 11.8 at 16° from [101] and 63 along b, with a harmonic mean of 4.46. Their density-of-states mass, that of one band with both spins which would hold as many carriers as all their valleys do, is 3.92 mₑ. At the edge's own wavevector, the next band of its spin lies 0.32 eV lower. Among the states within 0.1 eV of the edge, that vertical distance falls to about 0.18 eV. The other spin's edge lies about 0.30 eV lower.", "HSE06 puts the valence top near k = (0.5, 0.5, −0.33), so the holes' masses may differ from these.", "The gap of these bands, 1.18 eV, is well under HSE06's, 2.48, so their edges may be other states than the real ones, or have other shapes.", "The remaining notes are on the crystal's structure and ground state.", "The ground state's moments on plutonium are the spins alone, without the orbital moments that spin–orbit coupling brings. The real moments on plutonium, and their order, may be quite different, or they may vanish.", "The magnetic order is undecided, since the lowest states are too close to rank with confidence."], "on_the_method": {"known_error": "We have no test on magnets or on bands as narrow as its electrons' and holes', whose masses depend strongly on the functional, and whose real carriers often hop as small polarons."}}, "run_times": {"this_property": ["r²SCAN+rVV10 single point with band energies, 5 runs (12 atoms, 144 k-points, spin-polarised): from 44 s (bands at 58 k-points) to 1.8 min (bands at 320 k-points) on 16 vCPUs (Intel Xeon), summing to 6.4 min.", "BoltzTraP2, band interpolation and Boltzmann transport (12 atoms, 10 bands, 500 irreducible k-points): 5 s on 4 vCPUs (AMD EPYC).", "Together these used 1.7 vCPU-hours."]}}